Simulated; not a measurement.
{"formula": "Pt2Zn", "space_group": "P2/m", "property": "plasma frequency and Fermi velocity", "method": {"name": "r²SCAN", "program": "The DFT code and BoltzTraP2 26.3.1", "known_error": "In our tests on 28 metals, its plasma frequencies missed the measured ones by 13% in the median and were mostly too high, most of all in the magnets Fe and FeSn, at 1.7 and 2.6 times the measured."}, "notes": ["BoltzTraP2 interpolated the bands from 638 irreducible k-points. The sums over the Fermi surface are at 300 K, without spin–orbit coupling. The plasma frequency is Drude's, unscreened. All electrons are taken to have one mean free path λ, which isn't calculated. Correlations that make electrons heavier are left out."], "values": {"plasma_frequency_eV": 6.17, "rms_fermi_velocity_1e5_m_per_s": 6.74, "resistivity_times_mean_free_path_1e-16_ohm_m2": 9.21, "lowest_plasma_frequency_eV": 5.27, "highest_plasma_frequency_eV": 7.24, "resistivity_times_mean_free_path_along_best_axis_1e-16_ohm_m2": 6.56, "resistivity_times_mean_free_path_along_worst_axis_1e-16_ohm_m2": 12.3}, "structure": {"cell": {"a": 4.654, "b": 2.807, "c": 6.715, "beta": 94.7}, "sites": [["Pt", "1a", 0, 0, 0], ["Pt", "1e", 0.5, 0.5, 0], ["Pt", "2m", 0.294, 0, 0.6501], ["Zn", "2n", 0.1981, 0.5, 0.3247]], "relaxed_in": "r²SCAN", "starting_structure": "a calculated one from the Open Quantum Materials Database"}, "ground_state": {"method": "r²SCAN", "program": "dft", "energy_above_hull_meV_per_atom": 0, "magnetic_order": "none"}, "notes_on_the_results": {"notes": ["The plasma frequency is 7.24 eV along b, 5.84 at 20° from the normal to the bc plane and 5.27 at 20° from c, with a root mean square of 6.17. On their own k-mesh, these sums have 0.47 states per eV and atom at the Fermi level.", "The resistivity times λ is 6.56 × 10⁻¹⁶ Ω m² along b, 10.9 at 16° from the normal to the bc plane and 12.3 at 16° from c, with a harmonic mean of 9.21."]}, "run_times": {"this_property": ["r²SCAN single point with band energies (6 atoms, 490 k-points, bands at 240 k-points): 18 s on 4 vCPUs (AMD EPYC).", "r²SCAN single point with band energies, 2 runs (6 atoms, 490 k-points): 9 s (bands at 320 k-points) and 10 s (bands at 638 k-points) on 16 vCPUs (AMD EPYC).", "BoltzTraP2, band interpolation and Boltzmann transport, 2 runs (6 atoms, 8 bands): 16 s (638 irreducible k-points) and 17 s (240 irreducible k-points) on 4 vCPUs (AMD EPYC).", "Together these used 8.5 vCPU-minutes."]}}